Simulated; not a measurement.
{"formula": "Na4Ni3Sb2O10", "space_group": "C2/m", "property": "Mössbauer parameters", "of": {"nucleus": "121Sb"}, "method": {"name": "r²SCAN", "program": "dft", "known_error": "In our tests its isomer shifts missed 16 measured ones by 0.5 mm/s on average, and its quadrupole couplings missed 83 measured ones of various elements, three of them Sb's, by 10% in the median."}, "notes": ["The parameters are for atoms at rest. Velocities are for the γ ray of 37.13 keV. They are calculated without the U, on the structure and in the magnetic order that r²SCAN+U gave. The coupling is eQVzz, for the ground level's tabulated quadrupole moment Q of −543 mb (Stone, IAEA, INDC(NDS)-0833, 2021).", "The hyperfine field rests on the calculated magnetic order, leaves out its orbital and dipolar parts, and isn't given as a value. At Sb in Pd₂MnSb it was 15% too large (Phys. Rev. C 13, OSTI 7362589).", "The isomer shift is against InSb, from the density at the nucleus by a straight line that is fitted to the measured shifts of 16 sites. In our tests that line put InSb itself at +0.47 mm/s, and not at zero. How well it ranks similar crystals hasn't been tested.", "Spin–orbit coupling is left out, which can move the gradients at and beside Sb. In our tests it moved some heavy elements' by next to nothing, and Bi's in Bi₂Se₃ by over half.", "The gradients are those of the magnetic state, whose order, uneven filling of the orbitals or slight distortion can give a site a gradient or an asymmetry that the structure's symmetry forbids.", "The remaining notes are on the crystal's structure and ground state.", "In our tests on oxides of divalent Mn or Ni, the gap in r²SCAN with a U was mostly too narrow, by up to 1.8 eV.", "r²SCAN+U can choose the wrong magnetic order, or give one to a crystal that really has none."], "structure": {"cell": {"a": 5.265, "b": 15.297, "c": 5.646, "beta": 107.07}, "sites": [["Na", "4g", 0, 0.0941, 0], ["Na", "4g", 0, 0.3001, 0], ["Ni", "2c", 0, 0, 0.5], ["Ni", "4h", 0, 0.1998, 0.5], ["Sb", "4h", 0, 0.3969, 0.5], ["O", "4i", 0.2807, 0, 0.3052], ["O", "8j", 0.228, 0.3054, 0.7089], ["O", "8j", 0.2427, 0.1017, 0.6936]], "relaxed_in": "r²SCAN+U (U = 2.4 eV on Ni)", "starting_structure": "a calculated one from the Materials Project"}, "values": {"sites": {"Sb": {"isomer_shift_mm_per_s": 6.94, "quadrupole_coupling_mm_per_s": 4.47, "Vzz_1e21_V_per_m2": -10.2, "asymmetry": 0.21, "Vzz_axis": "towards a neighbouring O", "contact_hyperfine_field_T": null}}}, "ground_state": {"method": "r²SCAN+U", "program": "dft", "energy_above_hull_meV_per_atom": 18, "magnetic_order": "antiferromagnetic"}, "notes_on_the_results": {"notes": ["At Sb the calculation gives a contact hyperfine field of size 2.2 T.", "By Löwdin's projections, Sb's valence shell holds 1.04 s and 1.84 p electrons, of which the p orbital along the axis of Vzz holds 0.62 electrons, and the two across it 0.61 each on average. These counts move charge from anions to cations, so they compare only between sites with like neighbours, and to about 0.03 electron. In our tests an imbalance of under 0.2 electron followed the gradient poorly. In a few test crystals an s electron was worth about −19 mm/s of shift, and a p electron +1."]}, "run_times": {"this_property": ["r²SCAN single point, 2 runs (38 atoms, spin-polarised): 18 s (24 k-points) and 79 s (96 k-points) on 16 vCPUs (Intel Xeon).", "r²SCAN single point with electric field gradients (38 atoms, 96 k-points, spin-polarised): 49 s on 16 vCPUs (AMD EPYC).", "r²SCAN single point (38 atoms, 96 k-points, spin-polarised): 3.1 min on 16 vCPUs (Intel Xeon).", "Together these used 89 vCPU-minutes."]}}